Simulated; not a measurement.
{"formula": "VCrC", "space_group": "P2_1/c", "property": "magnetic ground state among collinear orders", "method": {"name": "r²SCAN", "program": "dft", "known_error": "On metals of V to Ni other than oxides and halides in our tests, it told rightly whether a magnet has a net moment or is an antiferromagnet in 82 of 96, made strong magnets' net moments 14% too large on average, and gave moments to 13 of 22 that have no magnetic order. Its competing phases and elements may have used one too. Put on one zero, their energies agreed within 0.13 meV per atom in nine of ten, but about one magnetic run in fifty ended in another state."}, "notes": ["The moments are spins alone, and a site's is that within a sphere whose radius is about 0.4 of its atom's shortest bond.", "r²SCAN puts the magnetic metals Cr, Fe and Co too low in energy beside many of their compounds, so one that has been made can seem unstable, most of all where that element is among its competing phases.", "r²SCAN can give a metal moments that are too large, or that the real one lacks, and can choose the wrong order."], "caution": "Some of these results are doubtful; see the notes after them.", "values": {"magnetic_order": "antiferromagnetic", "kind_of_order_is_decided_in_this_method": true, "net_moment_μB_per_formula_unit": 0.0, "site_moments_μB": {"V": [0.1, -0.1], "Cr": [1.39, -1.39]}, "list_of_orders": [{"order": "the ground state's order (spins opposed in all of the Cr–Cr pairs at 2.63 Å, none at 2.68 Å and all at 2.91 Å)", "energy_meV_per_magnetic_atom": -50}, {"order": "spins opposed in all of the Cr–Cr pairs at 2.63 Å, none at 2.68 Å and half at 2.91 Å (1.0 μB on Cr)", "energy_meV_per_magnetic_atom": -25}, {"order": "spins opposed in all of the Cr–Cr pairs at 2.63 Å, all at 2.68 Å and none at 2.91 Å (0.9 μB on Cr)", "energy_meV_per_magnetic_atom": -22}, {"order": "spins opposed in all of the Cr–Cr pairs at 2.63 Å, none at 2.68 Å and none at 2.91 Å (0.7 μB on Cr)", "energy_meV_per_magnetic_atom": -12.0}, {"order": "parallel spins (0.4 μB on Cr)", "energy_meV_per_magnetic_atom": 0}]}, "structure": {"cell": {"a": 4.444, "b": 4.983, "c": 7.106, "beta": 127.13}, "sites": [["V", "4e", 0.1269, 0.0801, 0.3828], ["Cr", "4e", 0.3614, 0.5744, 0.6156], ["C", "4e", 0.3734, 0.7512, 0.3714]], "relaxed_in": "r²SCAN", "starting_structure": "a calculated one from the Alexandria database"}, "ground_state": {"method": "r²SCAN", "program": "dft", "energy_above_hull_meV_per_atom": 121}, "notes_on_the_results": {"notes": ["By their coarse meshes of k-points, the list's energies can be several meV off.", "Spins are opposed in half of the Cr–Cr pairs at 2.68 Å and in all at 2.92 Å. The spins form alternating (102) layers, 1.8 Å apart.", "This is the lowest state found from 20 collinear starts. The list's distances and energies, per Cr, are from rougher runs with fewer k-points, on the structure relaxed from parallel spins. With the two compared states relaxed and with the full k-points, this state lies 65 meV per Cr below parallel spins. The list leaves out further states, from −11.6 up."]}}